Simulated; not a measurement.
{"formula": "Rb2KUBr8", "space_group": "P2/m", "property": "magnetic ground state among collinear orders", "method": {"name": "r²SCAN+U (U = 1 eV on uranium)", "program": "dft", "known_error": "On oxides and halides of Ce and uranium we have tested it on only two measured magnets, which are too few to give its error."}, "notes": ["The moments are spins alone, and a site's is that within a sphere whose radius is about 0.4 of its atom's shortest bond.", "A label such as Br2 counts that element's sites, in the structure's order.", "The values with spin–orbit coupling rest on a further run, with no atom moved and the spins started along c. All the others leave it out. A small change in an actinide's spin doesn't show that the coupling matters little.", "The moments on uranium are the spins alone, without the orbital moment, which opposes the spin and is usually as large or larger. The real moments on uranium, and their order, may be quite different, or they may vanish.", "The ground state's two gaps alone don't show whether spin–orbit coupling has inverted the bands.", "In our tests on UO₂, CeO₂ and CeF₃, the gap in r²SCAN+U was about 1 to 3 eV too narrow (against the measured gaps in Chen and Kaltsoyannis, J. Phys. Chem. C 126, 11426, 2022; Lukens et al., Chemical Science, 2023; and Itoh et al., Journal of Luminescence, 2009).", "With spin–orbit coupling a gap in r²SCAN+U is usually too narrow, unless the bands are inverted, so it needn't be nearer the real one than the gap without."], "caution": "Some of these results are doubtful; see the notes after them.", "structure": {"cell": {"a": 6.657, "b": 9.97, "c": 8.115, "beta": 95.81}, "sites": [["Rb", "2i", 0, 0.2389, 0], ["K", "1g", 0.5, 0, 0.5], ["U", "1h", 0.5, 0.5, 0.5], ["Br", "2m", 0.1014, 0, 0.2645], ["Br", "2n", 0.1539, 0.5, 0.2947], ["Br", "4o", 0.3559, 0.3064, 0.6885]], "relaxed_in": "r²SCAN+U (U = 1 eV on uranium)", "starting_structure": "a calculated one from the Alexandria database"}, "values": {"magnetic_order": "ferromagnetic", "kind_of_order_is_decided_in_this_method": false, "net_moment_μB_per_formula_unit": 1.0, "magnetisation_T": 0.022, "site_moments_μB": {"U": 1.27, "Br2": -0.05, "Br3": -0.05}, "with_spin_orbit": {"sizes_of_spin_moments_μB": {"U": 1.16}, "net_spin_moment_μB_per_formula_unit": 0.94}, "without_it_on_the_same_k_points": {"sizes_of_spin_moments_μB": {"U": 1.27}, "net_spin_moment_μB_per_formula_unit": 1.0}, "list_of_orders": [{"order": "spins opposed in all of the U–U pairs at 6.66 Å, all at 8.11 Å and none at 9.97 Å", "energy_meV_per_magnetic_atom": -0.1}, {"order": "spins opposed in all of the U–U pairs at 6.66 Å, none at 8.11 Å and none at 9.97 Å", "energy_meV_per_magnetic_atom": -0.1}, {"order": "spins opposed in all of the U–U pairs at 6.66 Å, all at 8.11 Å and all at 9.97 Å", "energy_meV_per_magnetic_atom": 0.0}, {"order": "spins opposed in all of the U–U pairs at 6.66 Å, none at 8.11 Å and all at 9.97 Å", "energy_meV_per_magnetic_atom": 0.0}, {"order": "parallel spins", "energy_meV_per_magnetic_atom": 0}]}, "ground_state": {"method": "r²SCAN+U", "program": "dft", "energy_above_hull_meV_per_atom": 99}, "notes_on_the_results": {"notes": ["By their coarse meshes of k-points, the list's energies can be several meV off.", "The lowest orders that were compared lie within 1 meV per magnetic atom of each other, so in this method the crystal would order only below about 10 K, if at all, unless other pairs of spins couple more strongly.", "The crystal's relaxation moved far from the starting structure.", "The magnetic order is undecided, since the lowest states are too close to rank with confidence. One of them has opposed spins and no net moment, and the values are for another.", "No state is clearly lower than this one, of those found from 13 collinear starts. The list's distances and energies, per U, are from rougher runs with fewer k-points, on the structure relaxed from parallel spins. With the full k-points, and relaxed only where that promised a gain, the best other state lies 0.1 meV per U lower. That is so slight that parallel spins are shown by convention. The list leaves out further states, from 0.0 up.", "The electrons with a U may settle in several states, and this is the lowest that a search found in this cell."]}}